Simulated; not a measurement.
{"formula": "SrNiAgGe2", "space_group": "I-4m2", "property": "relaxed structure and formation energy", "method": {"name": "r²SCAN", "program": "dft", "known_error": "On alloys and other crystals with few anions or none in our tests, it missed measured formation enthalpies by 0.05 eV per atom and volumes by 1.5% on average. Its competing phases and elements may have used any of our builds. Put on one zero, their energies agreed within 0.13 meV per atom in nine of ten, but about one magnetic run in fifty ended in another state."}, "notes": ["A learned potential took the relaxation's first steps, and DFT finished it. No distortion of lower symmetry was looked for, except any that an order of spins or orbitals brings, so the crystal may be unstable against one.", "The hull is built from a list of measured and predicted phases of these elements, in the same method. Most of those were relaxed by a learned potential and then loosely by DFT, which in a few left the potential's cell as it was.", "In our tests the cohesive energies of 22 transition metals missed by 0.4 eV per atom on average, and a compound carries its elements' errors in proportion.", "The states at the Fermi level are averaged over about 0.1 eV.", "The formation energy is relative to fcc Sr (ferromagnetic in r²SCAN, unlike the real metal; the moments lower that metal by about 8 meV per Sr atom), ferromagnetic fcc Ni, fcc Ag and diamond Ge.", "Our list of phases has no other structure of this formula, so none was compared."], "structure": {"cell": {"a": 4.347, "c": 10.315}, "sites": [["Sr", "2a", 0, 0, 0], ["Ni", "2c", 0, 0.5, 0.25], ["Ag", "2d", 0, 0.5, 0.75], ["Ge", "4e", 0, 0, 0.3745]], "relaxed_in": "r²SCAN", "before_relaxation": {"source": "a calculated one from the Open Quantum Materials Database", "space_group": "I-4m2", "cell": {"a": 4.382, "c": 10.456}, "sites": [["Sr", "2a", 0, 0, 0], ["Ni", "2c", 0, 0.5, 0.25], ["Ag", "2d", 0, 0.5, 0.75], ["Ge", "4e", 0, 0, 0.3744]]}}, "values": {"formation_energy_eV_per_atom": -0.342, "energy_above_hull_meV_per_atom": 107, "cohesive_energy_eV_per_atom": 3.76, "band_gap_eV": 0.0, "states_at_fermi_level_per_eV_per_atom": 0.56, "unenhanced_sommerfeld_coefficient_mJ_per_K2_per_mol_of_atoms": 1.32, "density_g_per_cm3": 6.81, "volume_Å3_per_atom": 19.49, "magnetic_order": "none", "dimensions_of_bonding": 3, "is_polar": false, "nearest_neighbours_Å": {"Ag–Ge": 2.52, "Ni–Ge": 2.52, "Sr–Ge": 3.34}, "neighbours": {"Sr": "8 Ge at 3.34 Å, 4 Ni at 3.37 Å and 4 Ag at 3.37 Å [2 more Ge at 3.86 Å]", "Ni": "4 Ge at 2.52 Å, 4 Ag at 3.07 Å and 4 Sr at 3.37 Å", "Ag": "4 Ge at 2.52 Å, 4 Ni at 3.07 Å and 4 Sr at 3.37 Å", "Ge": "2 Ni at 2.52 Å, 2 Ag at 2.52 Å, 1 Ge at 2.59 Å and 4 Sr at 3.34 Å [1 more Sr at 3.86 Å]"}, "lowest_mixture_of_other_formulas": [{"formula": "Sr2AgGe3", "space_group": "Fmmm", "share_of_atoms": 0.514, "formation_energy_eV_per_atom": -0.6, "structure_is_from": "OQMD"}, {"formula": "SrNi5Ge3", "space_group": "Cmcm", "share_of_atoms": 0.257, "formation_energy_eV_per_atom": -0.428, "structure_is_from": "Alexandria"}, {"formula": "NiGe", "space_group": "Pnma", "share_of_atoms": 0.114, "formation_energy_eV_per_atom": -0.263, "structure_is_from": "the Materials Project"}, {"formula": "Ag", "share_of_atoms": 0.114}], "energy_above_that_mixture_meV_per_atom": 107}, "notes_on_the_results": {"notes": ["No lower state came from starting with parallel or opposed spins. The first, coarse run had moments, which died in the relaxation."]}, "run_times": {"relaxation_and_ground_state": ["The learned potential PET-OMat, first guess at the structure, which DFT may not use (5 atoms): 8 s on 4 vCPUs (AMD EPYC).", "r²SCAN single point, 11 runs: from 10 s (5 atoms, 392 k-points, light settings) to 62 s (10 atoms, 216 k-points, spin-polarised, light settings) on 4 vCPUs (Intel Xeon), summing to 4.2 min.", "r²SCAN single point (10 atoms, 256 k-points, spin-polarised, light settings): 29 s on 16 vCPUs (Intel Xeon).", "r²SCAN relaxation, 3 runs (5 atoms, 4 steps): from 29 s (864 k-points) to 44 s (400 k-points, spin-polarised) on 4 vCPUs (Intel Xeon), summing to 1.9 min.", "r²SCAN single point with band energies (5 atoms, 512 k-points, bands at 199 k-points): 33 s on 4 vCPUs (Intel Xeon).", "Together these used 35 vCPU-minutes."]}}